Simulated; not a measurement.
{"property": "migration barrier of a dopant or an impurity", "host": "SiGe", "host_structure": "ordered zinc-blende", "guest": "N", "defect": "interstitial N", "charge": -1, "unpaired_electrons": 0, "choice_of_charge": "A rough first look in r²SCAN tried the charges +3, +1, 0 and −1, and set aside +3, for which it had no lowest form that held its carriers. This one was taken as the lowest of the rest over part of the gap. It needn't be the stable one at a given Fermi level.", "definition": "The highest point of the lowest path that was found on which the guest can travel without end in at least one direction, counted from the defect's lowest form (a form is a relaxed local minimum), at a fixed charge and spin. As for diffusion in equilibrium, the path needn't pass through that form, though a guest that starts there has to get out of it first. The guest may take a host atom's site while that atom stays beside it (within 3.3 Å for the lowest form, unless the path has a lower one, and about 4.7 Å on the way, or 0.3 Å more in the larger cell). It leaves out the energy to form the defect, and any trapping at others.", "method": "Plane-wave PAW DFT in our DFT code, on the host's r²SCAN lattice, with the supercell fixed and all atoms free. Forms were relaxed from many starts and joined by climbing-image elastic bands, in r²SCAN at 420 eV, in 64 sites with 2×2×2 k-points. The search then went on from its low forms and hops in 216 sites with one mean-value k-point. In all it took 120 relaxations and 102 bands in r²SCAN. r²SCAN's barrier is from single points on the deciding structures, at 520 eV with 2×2×2 k-points. HSE06's adds to each of those the change from r²SCAN to HSE06 in the 64-site cell, where both relaxed the forms and the bands. HSE06 had no search of its own. The barrier has no spin polarisation. Single points at 420 eV, with the searches' k-points, then tested the lowest form and the highest saddle against r²SCAN's triplet and, if that lay under 2.5 eV above, against a start with opposite spins. Warnings about magnetism can come from those. A charged cell has a uniform background, and no correction, which would nearly cancel in a barrier. There is no zero-point, thermal, spin–orbit or added dispersion term.", "known_errors": "Against measured barriers of interstitials, r²SCAN missed 13 in covalent semiconductors, mostly silicon, by 0.11 eV on average (at worst 0.75 too low); 5 of H, Li and He in TiO₂, SnO₂ and In₂O₃ by 0.42 eV on average (at worst 1.15 too low); and 10 loosely measured ones, most in nitrides, by 0.43 eV on average (at worst 1.15 too low). HSE06 did about as well. None was of a halogen or in HfO₂, ZrO₂ or Al₂O₃, and a measured barrier can include trapping or be along a harder direction. The search can miss a lower form or path. A second one, with other random starts and twice the effort, moved 3 of 97 barriers by over 0.1 eV. VASP, on the same structures, came within 0.02 eV of 18 r²SCAN barriers of closed-shell defects in hosts with a gap, on average, and 0.11 at worst.", "migration_barrier_eV": {"r2SCAN": 1.21, "HSE06": 1.21}, "r2SCAN_barrier_is_for_travel": "in all three dimensions", "directions": {"about": "These are r²SCAN's as relaxed, and those by extent count from form A. Directions and planes are in the conventional cell, and stand for their equivalents, which together may span more dimensions than one path does. All but the lowest had a lighter search, and so are upper bounds.", "r2SCAN_barriers_by_extent_of_travel_eV": {"in all three dimensions": 1.24}}, "path": {"about": "Structures and energies here are r²SCAN's as relaxed, before the final single points, and energies count from form A. A letter stands for all of a form's copies by symmetry, and a hop may be taken either way. Up to five of the lowest forms are listed, with those on the path. Other atoms than those named may lie well off their sites.", "forms": {"A": {"r2SCAN_energy_eV": 0.0, "is": "N between the sites. Nearest to the guest are 2 Si at 1.70 to 1.80 Å and 1 Ge at 1.90 Å."}, "B": {"r2SCAN_energy_eV": 0.18, "is": "N between the sites. Nearest to the guest are 1 Si at 1.64 Å and 1 Ge at 1.78 Å."}, "C": {"r2SCAN_energy_eV": 0.36, "is": "N between the sites. Nearest to the guest are 1 Si at 1.64 Å and 1 Ge at 1.78 Å."}, "D": {"r2SCAN_energy_eV": 0.66, "is": "N between the sites. Nearest to the guest are 1 Si at 1.72 Å and 2 Ge at 1.88 to 1.91 Å."}, "E": {"r2SCAN_energy_eV": 1.38, "is": "N between the sites. Nearest to the guest are 3 Si at 1.79 to 1.82 Å."}}, "hops": [{"hop": 1, "between": ["A", "A"], "largest_moves": "Ge by 0.8 Å and N by 0.4 Å", "r2SCAN_energies_along_it_eV": [0.0, 0.13, 0.52, 0.13, 0.0]}, {"hop": 2, "between": ["B", "A"], "largest_moves": "N by 1.7 Å", "r2SCAN_energies_along_it_eV": [0.21, 0.22, 0.19, 0.21, 0.3, 0.05]}, {"hop": 3, "between": ["D", "B"], "largest_moves": "Si by 1.1 Å and N by 0.7 Å", "r2SCAN_energies_along_it_eV": [0.66, 0.82, 0.99, 0.56, 0.21]}, {"hop": 4, "between": ["D", "D"], "largest_moves": "Si by 1.2 Å", "r2SCAN_energies_along_it_eV": [0.66, 0.84, 1.24, 0.95, 0.77, 0.66], "is_the_highest": true}], "a_sequence_of_hops_that_repeats": [1, 2, 3, 4, 3, 2], "at_the_highest_saddle": "Nearest to the guest are 1 Si at 1.70 Å and 2 Ge at 1.90 Å."}, "r2SCAN_as_relaxed_by_sites_in_the_supercell_eV": {"64": 1.37, "216": 1.24, "64, for the larger cell's form and saddle": 1.37}, "structures": {"about": "The cells are the host's r²SCAN ones. The atoms are those within 4.5 Å of the guest, in Å from it, as r²SCAN relaxed them. The saddle needn't lie beside the lowest form.", "space_group": "F-43m (216)", "conventional_cell_ang": [[5.545, 0.0, 0.0], [0.0, 5.545, 0.0], [0.0, 0.0, 5.545]], "supercell_ang": [[0.0, 0.0, 16.635], [16.635, 0.0, 0.0], [0.0, 16.635, 0.0]], "lowest_form": ["N 0.00 0.00 0.00", "Si -0.45 1.15 1.17", "Si -0.24 -1.27 -1.25", "Ge 1.80 -0.45 -0.42", "Ge -1.68 2.70 -0.13", "Ge -1.68 -0.15 2.72", "Ge -1.57 -0.13 -2.88", "Ge -1.57 -2.90 -0.11", "Si 2.78 1.31 -1.59", "Si 2.78 -1.61 1.34", "Si -2.99 1.27 -1.54", "Si -2.99 -1.55 1.29", "Ge 1.16 2.48 2.49", "Ge 1.21 2.60 -2.88", "Ge 1.21 -2.90 2.63", "Ge 1.03 -2.84 -2.83", "Si -0.19 3.99 -1.50", "Si -0.19 -1.52 4.02", "Ge -4.34 -0.15 -0.13", "Si -0.18 1.23 -4.28", "Si -0.18 -4.30 1.25"], "highest_saddle": ["N 0.00 0.00 0.00", "Si -1.70 0.02 -0.02", "Ge 0.63 1.27 1.26", "Ge 0.63 -1.26 -1.27", "Ge -2.64 -1.48 1.48", "Si 1.85 -0.04 2.81", "Si 1.85 -2.81 0.04", "Si 1.84 2.83 -0.06", "Si 1.84 0.06 -2.83", "Ge -2.64 1.50 -1.50", "Si -1.03 2.58 2.57", "Si -1.03 -2.57 -2.58", "Ge 3.21 -1.42 1.42", "Ge 3.20 1.43 -1.43", "Si -1.05 -2.75 2.75", "Si -1.05 2.77 -2.77", "Ge 0.35 -1.38 4.14", "Ge 0.35 -4.14 1.38", "Ge 0.35 4.15 -1.39", "Ge 0.35 1.39 -4.15"]}, "warnings_in_any_run_including_those_set_aside": {"cutoff_below_recommended": "The cutoff of 420 eV is below the recommended 500 eV.", "lost_moment": "An atom or the cell lost its initial magnetic moment.", "neb_end_point": "The last end point has a residual force of 0.159 eV/Å, so the barrier from this end point is underestimated."}, "run_times": ["a first look at one charge, with several r²SCAN relaxations side by side, in our DFT code (65 atoms): 548 s on 16 vCPUs (AMD EPYC).", "a stretch of the search, which is many r²SCAN relaxations and elastic bands, in our DFT code, 8 runs (65 to 217 atoms): 3,183 to 7,018 s each on 16 vCPUs (AMD EPYC).", "r²SCAN single point, in our DFT code, 2 runs (65 atoms): 42 to 44 s each on 16 vCPUs (AMD EPYC).", "r²SCAN single point, at the higher cutoff and on the finer mesh, in our DFT code, 3 runs (217 atoms): 358 to 405 s each on 16 vCPUs (AMD EPYC).", "relaxations in r²SCAN and then in HSE06, in our DFT code, 2 runs (65 atoms): 198 to 207 s each on 16 vCPUs (AMD EPYC).", "elastic bands in r²SCAN and then in HSE06, with their ends' relaxations, in our DFT code (65 atoms): 1,172 s on 16 vCPUs (AMD EPYC).", "HSE06 single point, in our DFT code (65 atoms): 140 s on 16 vCPUs (AMD EPYC).", "r²SCAN single points that test a closed shell against spin-polarised states, in our DFT code (217 atoms): 856 s on 16 vCPUs (AMD EPYC).", "r²SCAN and HSE06 single points that test a closed shell against spin-polarised states, in our DFT code, 2 runs (65 atoms): 1,078 to 1,271 s each on 16 vCPUs (AMD EPYC)."]}